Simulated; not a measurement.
{"formula": "SrCaPd2P2", "space_group": "P-3m1", "property": "electric field gradients and quadrupole couplings", "method": {"name": "r²SCAN", "program": "dft", "known_error": "In our tests on 74 crystals, 83 quadrupole couplings of various elements lay typically 10% from the measured ones, and within 25% four times in five, though small ones can be far off."}, "notes": ["The gradients are for atoms at rest. Vzz is the tensor's principal value of largest size. A coupling is the size of eQVzz/h, for the isotope's tabulated quadrupole moment Q (Stone, IAEA, INDC(NDS)-0833, 2021)."], "caution": "Some of these results are doubtful; see the notes after them.", "values": {"sites": {"Sr": {"Vzz_1e21_V_per_m2": -3.17, "asymmetry": 0.0, "isotope": "87Sr", "quadrupole_coupling_size_MHz": 23.3, "highest_NQR_line_MHz": 3.89}, "Ca": {"Vzz_1e21_V_per_m2": -0.78, "asymmetry": 0.0, "Vzz_axis": "along c", "isotope": "43Ca", "quadrupole_coupling_size_MHz": 0.765, "highest_NQR_line_MHz": 0.164}, "Pd": {"Vzz_1e21_V_per_m2": null}, "P": {"Vzz_1e21_V_per_m2": -3.96, "asymmetry": 0.0}}}, "structure": {"cell": {"a": 4.098, "c": 8.642}, "sites": [["Sr", "1a", 0, 0, 0], ["Ca", "1b", 0, 0, 0.5], ["Pd", "2d", "1/3", "2/3", 0.2612], ["P", "2d", "1/3", "2/3", 0.7403]], "relaxed_in": "r²SCAN", "starting_structure": "a calculated one from the Alexandria database"}, "ground_state": {"method": "r²SCAN", "program": "dft", "energy_above_hull_meV_per_atom": 7, "magnetic_order": "none"}, "notes_on_the_results": {"notes": ["In 10²¹ V/m², Vzz comes out as +7.0 (asymmetry 0.00) at Pd. That isn't given as a value, since it's what is left of large parts that cancel, on which our codes have disagreed.", "At Sr and P, a coarser mesh of k-points may change the gradient by up to a quarter, or by 0.04 × 10²¹ V/m² where it is small."]}, "run_times": {"this_property": ["r²SCAN single point with electric field gradients (6 atoms, 4,000 k-points): 12 s on 16 vCPUs (AMD EPYC).", "r²SCAN single point with electric field gradients (6 atoms, 1,944 k-points): 21 s on 4 vCPUs (AMD EPYC).", "Together these used 4.6 vCPU-minutes."]}}